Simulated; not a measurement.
{"film": "amorphous In–Ga–Zn oxide (In:Ga:Zn = 3:2:1)", "defect": "an oxygen vacancy", "method": "Plane-wave PAW DFT in VASP 6.6.1, with the potentials In_d, Ga_d_GW, Zn, O and H, at 450 eV, in a periodic amorphous cell of about 72 metal atoms, made self-consistent at the one k-point (¼, ¼, ¼). Each run begins with a rough one in PBEsol, which in a charged cell gives a BRMIX warning, as it starts from neutral atoms. Every run is a single point at a structure that r²SCAN relaxed in our DFT code, in a cell that a learned potential had quenched. A defect's structure is a minimum from a search about one site. It needn't be the lowest there, nor its charge the stable one. The cell has one defect for about 100 O, and a uniform background cancels any charge. Its O are matched to the perfect film's by the least movement, which also names any vacant site, and a distance from the defect is from the nearest of that site and its H. r²SCAN and LAK are meta-GGAs, and HSE06 is a screened hybrid. A quadrupole coupling, as NMR sees it, is C_Q = eQV_zz/h, where V_zz is the largest principal value in size of the electric field gradient at the nucleus, with the atoms at rest and no spin. η is that tensor's asymmetry, from 0 to 1, and near 1 the sign of C_Q means little. Q is 2.85783 for ²H, −25.58 for ¹⁷O, 772 for ¹¹⁵In, 107 for ⁷¹Ga and 122 for ⁶⁷Zn, in mb (Pyykkö, Mol. Phys. 116, 1328, 2018), the last good to 8%. The cores are frozen, so their polarisation is left out. The atoms described are any H, any hydroxyl's O, the nearest metal to any H on metal and, where electrons are trapped, the nearby metal or pair of metals whose spheres gain most s electrons in r²SCAN. Beside an H, those must also match the metals that hold the electrons in our DFT code. If that leaves no O or no metal, the most changed one is added, which is that within 4 Å whose 1s level the defect moves most, up or down. In, Ga and Zn count as bonded to O within 2.65, 2.35 and 2.5 Å, and to H within 2.45, 2.2 and 2.25, and H to O within 1.3.", "film's_making": "The film is modelled by 8 cubic, periodic and stoichiometric cells of 174 atoms, with no surface and no hydrogen of their own. A learned potential cooled each from a melt, at 10 K/ps from 1,900 to 700 K, at no pressure. r²SCAN relaxed the cells to zero pressure, though a cube keeps a shear stress of about 1 GPa, and aged them: it put a vacancy (neutral, and +2) or a proton at each O, or a hydride beside each metal atom, relaxed, undid that and relaxed again, and kept any form that was over 0.04 eV lower with no O–O or metal–metal bond. A wider search can still find lower ones. A sputtered or ALD film isn't made so, and its structure may differ.", "known_errors": "Against PySCF's r²SCAN with all electrons in 11 small molecules, the gradients at In, Ga and Zn were on average 10 to 12% too small with the usual potentials, and 2 to 4% with semicore ones, which free the next s and p shells. With either they were about 4% too small at O, and 3% too large at H. In four cells of amorphous InGaZnO₄, semicore potentials raised In's by 10%, Ga's by 9% and Zn's by 4%. No value here is corrected for that. In five defects' cells with the usual potentials, a cutoff of 600 eV or four k-points moved an element's in r²SCAN by under 1% on average. No larger cell was tried, and no second code has repeated a film.", "lab_check": "Against seven measured couplings of Zn, Ga and O in crystalline oxides and hydroxides, r²SCAN's median miss was 20%, which misses our bar of 15%, LAK's 20% and HSE06's 18%. r²SCAN's were 20 to 26% too small at three Ga, 43% at the one Zn, and up to 17% too large at three O. With semicore potentials, which we tried afterwards, its median miss was 18%. We found none at In or H, or in a film.", "series": "Quadrupole couplings: oxygen vacancies in amorphous In–Ga–Zn oxide (In:Ga:Zn = 3:2:1)", "cell": {"name": "cell 7, site 80", "atoms_with_no_defect": "In36 Ga24 Zn12 O102", "side_Å": 13.07, "film's_density_g/cm³": 6.15}, "charge": "0", "metals_about_the_vacant_site_in_the_perfect_film": "In2Ga2", "atoms_within_4_Å_of_the_defect_or_described_below,_by_their_numbers_in_this_cell,_xyz_in_Å": "the vacant site: 0.00 0.00 0.00; Ga 46: 1.06 -0.95 0.86; Ga 54: 0.51 1.43 0.91; In 15: -2.01 0.30 -0.12; O 90: -1.41 -1.46 -1.01; In 5: 0.50 -1.10 -2.03; O 126: -0.41 0.79 -2.30; O 170: -1.01 2.34 0.12; O 84: 1.34 -2.28 -0.48; O 120: -0.03 -1.79 2.08; O 143: 1.60 2.31 -0.37; O 98: 0.76 1.31 2.74; O 108: 2.62 -0.24 -1.73; O 136: -2.56 0.43 1.87; O 85: 2.92 -0.77 1.15; In 29: 0.28 2.87 -1.97; Ga 57: 3.03 1.44 -1.09; O 164: -3.55 1.56 -0.93", "about_this_form": ["The film doesn't go back once this defect is undone, so its changes include a lasting rearrangement."], "nuclei": [{"nucleus": "¹⁷O of atom 126", "is": "the most changed O within 4 Å", "neighbours_(and_how_many_O_each_metal_has)": "Ga at 1.84 Å (4 O), In at 2.12 Å (5 O), In at 2.21 Å (6 O)", "from_the_defect_Å": 2.47, "in_the_perfect_film": "Ga at 1.86 Å (5 O), In at 2.10 Å (6 O), In at 2.12 Å (6 O)", "moved_from_there_Å": 0.67, "in_the_perfect_film_in_r²SCAN": {"C_Q_MHz": 5.88, "η": 0.36}, "C_Q_MHz": {"r²SCAN": 4.23, "LAK": 3.98, "HSE06": 4.42}, "η": {"r²SCAN": 0.13, "LAK": 0.16, "HSE06": 0.13}}, {"nucleus": "⁷¹Ga of atom 46", "is": "a metal with a share of the trapped electrons", "neighbours": "O at 1.83, 1.89 and 1.91 Å; nearest metal Ga at 2.44 Å", "from_the_defect_Å": 1.66, "in_the_perfect_film": "O at 1.79, 1.83, 1.89 and 1.90 Å; nearest metal Ga at 2.93 Å", "moved_from_there_Å": 0.26, "s_electrons_gained_in_r²SCAN": 0.08, "in_the_perfect_film_in_r²SCAN": {"C_Q_MHz": -25.9, "η": 0.7}, "C_Q_MHz": {"r²SCAN": 20.5, "LAK": 21.3, "HSE06": 21.3}, "η": {"r²SCAN": 0.2, "LAK": 0.28, "HSE06": 0.19}}, {"nucleus": "⁷¹Ga of atom 54", "is": "a metal with a share of the trapped electrons", "neighbours": "O at 1.85, 1.90 and 1.95 Å; nearest metal Ga at 2.44 Å", "from_the_defect_Å": 1.77, "in_the_perfect_film": "O at 1.82, 1.86, 1.88 and 1.88 Å; nearest metal Ga at 2.93 Å", "moved_from_there_Å": 0.29, "s_electrons_gained_in_r²SCAN": 0.08, "in_the_perfect_film_in_r²SCAN": {"C_Q_MHz": -20.8, "η": 0.17}, "C_Q_MHz": {"r²SCAN": 18.3, "LAK": 19.1, "HSE06": 19.4}, "η": {"r²SCAN": 0.99, "LAK": 0.8, "HSE06": 0.92}}], "other_atoms_within_4_Å": {"columns": "the atom (and its neighbours), its distance from the defect in Å, C_Q in MHz in the perfect film in r²SCAN, the same here in r²SCAN, LAK and HSE06, and η here in r²SCAN", "rows": ["In 15 (4 O, was 6 O) 2.04 -199 -302 -298 -323 0.93", "O 90 (In3, was In2Ga) 2.27 -3.79 5.51 5.13 5.76 0.81", "In 5 (5 O, was 6 O) 2.37 -162 -175 -174 -184 0.56", "O 170 (In2Ga2, was InGa2) 2.55 4.35 -3.53 -3.34 -3.60 0.20", "O 84 (In2Ga2) 2.69 3.10 -3.48 -3.27 -3.56 0.86", "O 120 (InGa2) 2.74 6.07 4.84 4.55 5.03 0.55", "O 143 (InGa2) 2.83 4.28 4.58 4.31 4.81 0.37", "O 98 (In2Ga) 3.13 5.93 5.75 5.34 5.98 0.32", "O 108 (In2GaZn) 3.15 2.23 2.77 2.71 2.79 0.74", "O 136 (In3) 3.20 5.64 6.13 5.65 6.46 0.20", "O 85 (InGaZn) 3.23 4.45 4.66 4.41 4.87 0.36", "In 29 (6 O) 3.50 166 161 160 168 0.61", "Ga 57 (4 O) 3.53 18.7 15.5 15.6 16.1 0.16", "O 164 (In2Ga2) 3.99 -2.89 -2.69 -2.59 -2.81 0.47"]}, "run_times": ["r²SCAN ground state, with core levels and field gradients, in VASP, 2 runs (173 to 174 atoms): 902 to 1,096 s each on 16 vCPUs (AMD EPYC, Intel Xeon).", "LAK ground state, with core levels and field gradients, in VASP (173 atoms): 788 s on 16 vCPUs (AMD EPYC).", "HSE06 ground state, with core levels and field gradients, in VASP (173 atoms): 3,007 s on 16 vCPUs (Intel Xeon)."]}